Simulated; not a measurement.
{"property": "hyperfine couplings of a paramagnetic defect, as ESR and ENDOR would see them", "host": "cubic BN", "formula": "BN", "defect": "Co on a site of B", "symbol": "Co_B", "charge": 0, "spin_S": "1", "method": "Every coupling is calculated by DFT, and not measured, in the plane-wave PAW program VASP 6.6.1 (a patched build), with the tensors as in Szász, Hornos, Marsman and Gali (Phys. Rev. B 88, 075202). Each is under its method's name: the screened hybrid HSE06; DD-PBE0, an unscreened hybrid with a share of 1/ε∞ = 0.224 of exact exchange (with ε∞ from r²SCAN in our DFT code); the meta-GGA r²SCAN; or the GGA PBEsol. With less exact exchange a trapped carrier tends to spread further. The cell has 216 sites, on r²SCAN's lattice from our DFT code, with the Γ point alone, a cutoff of 400 eV and the PAW files B, Co_pv and N. The starting structure and the spin came from an earlier search over sites, shapes and spins, in r²SCAN and HSE06 in our DFT code. HSE06 relaxed it at that spin, aiming at forces under 0.05 eV/Å. Each method was then made self-consistent at that one structure and spin, from HSE06's orbitals. The contact term includes VASP's perturbative term for the core's polarisation at B, Co and N, which VASP finds with a GGA's potential in every method. No zero-field splitting is given, since this method can't give one for spins on heavier atoms or on separate anions. The calculation is scalar-relativistic, with no spin–orbit coupling, and so has no g shift and no orbital term. It has no vibrations either. Nuclear spins, moments and abundances are from EasySpin's table, after Stone (IAEA INDC(NDS)-0658 and 0650).", "lab_check": "For transition-metal guests' own nuclei, the method missed its check against 28 measured couplings: HSE06's median error in a coupling's size was 39%, with 8 within 30%. DD-PBE0's was 39%, r²SCAN's 51% and PBEsol's 48%. Even the 16 d³ and d⁵ ions of V to Fe, which have little orbital moment, were all too small in size in HSE06, by 30 to 57%. The 5 d⁷ and d⁸ ions of Co, Ni and Cu, whose orbital term is left out, were all too large, by 15 to 216%. For nuclei other than transition-metal guests' own, the method passed its check against 73 measured couplings of 45 centres: HSE06's median error in a coupling's size was 7%, with 65 within 30%. DD-PBE0's was 7%, r²SCAN's 10% and PBEsol's 19%. HSE06's median error in 16 measured quadrupole couplings' sizes was 8%, and 58 of 71 centres had the point group of their source's model. Signs weren't checked, and many of the measured values were read from abstracts or from others' tables. Another 8 measured centres have no finished calculation.", "known_error": "In tests in HSE06 on a few centres, the largest coupling of the atom with the most spin changed by up to 7% in a cell twice as large (5 centres, in SiC, AlN, Si₃N₄ and HfO₂), by up to 3% with a higher cutoff and finer grids (9 centres), and by under 1% when relaxed further (10). In the first two of those tests, weaker couplings changed by up to 11% and 6%. All of those were at the Γ point. For five more centres in smaller cells of InGaZnO₄, In₂O₃ and ZnO, three of them at a mean-value point, the higher cutoff and finer grids changed none by over 4%. In narrower gaps the spin reaches further, and the errors are larger: for Se⁺ in Si, in PBEsol, 512 sites on a mesh changed the nearest Si's coupling by about 20%, and a weaker one by over a factor of two. Each PAW file was tested on a few small radicals or free ions, against all-electron X2C in PySCF in the same functional, with the coupling's operator by our own code. Each isotope below has VASP's error in a for the worst test with s-like spin, and for the worst with pure p or d spin, whose a comes from polarisation alone, where there was such a test. Those errors are percentages of the all-electron HSE06 value, and a positive one lies on the side away from zero. With p or d spin, much of r²SCAN's and PBEsol's difference from HSE06 in a is this error in the core's treatment, so b and the atoms' spins compare the functionals more fairly. The field gradients weren't tested in that way. Quadrupole couplings of B, Zn, Ga, Ge and In may be somewhat off. Searching 47 defects again, with three times the random moves, found a state that was over 0.1 eV lower at 5 of their 154 stable charges (3%), all in oxides.", "definitions": "Couplings are for H = S·A·I, with the state's whole spin S, and include the sign of the isotope's magnetic moment. The isotropic part a is the contact term. The axial part b is half of the dipolar principal value of largest size, so an axial tensor has a + 2b along its axis and a − b across it. At g = 2, 28.0 MHz splits a line by 1 mT. Vzz is the electric field gradient's principal value of largest size, and η is |Vxx − Vyy|/|Vzz|. In the methods other than HSE06, b and Vzz are from the principal values whose axes lie nearest to HSE06's. An atom's spin is the net spin, in electrons, of all the space that is nearer to it than to any other atom, so a vacancy's is shared among its neighbours. The parts by angular momentum are those within its PAW sphere, which misses much of a diffuse orbital and can take in some of a neighbour's. Places are in Å from the defect's middle. They and the axes are in the Cartesian frame of the primitive cell below. A small v is a vacancy.", "notes": ["Another state, with S = 2, was relaxed too, and in HSE06 lies 0.18 eV above this one.", "Spin lies in the d shell of Co. Except in high-spin d⁵ and octahedral d³, the missing orbital term can change its couplings by up to a factor of three, or even their sign."], "structure_in_HSE06": {"in_words": "One Co lies on a 4-fold site of B, with 4 N at 1.77 to 1.79 Å.", "atoms_as_element_x_y_z_spin": ["Co 0.00 0.00 0.00 1.64", "N -0.98 1.04 -1.04 0.01", "N 0.99 -1.03 -1.06 0.06", "N 0.99 1.06 1.03 0.06", "N -1.01 -1.04 1.04 0.10"]}, "spin_on_all_atoms_by_element": {"HSE06": {"B": 0.07, "Co": 1.64, "N": 0.3}, "DD-PBE0": {"B": 0.07, "Co": 1.61, "N": 0.32}, "r²SCAN": {"B": 0.07, "Co": 1.53, "N": 0.4}, "PBEsol": {"B": 0.11, "Co": 1.36, "N": 0.53}}, "isotopes": {"⁵⁹Co": {"I": "7/2", "γ/2π_MHz/T": 10.077, "Q_barn": 0.42, "natural_abundance_percent": 100.0, "tests_on_radicals": {"with pure d spin": {"all_electron_a_in_HSE06_MHz": -307, "VASP's_error_percent": {"HSE06": 6, "r²SCAN": 34, "PBEsol": 7}}}}, "¹⁴N": {"I": "1", "γ/2π_MHz/T": 3.078, "Q_barn": 0.02044, "natural_abundance_percent": 99.632, "tests_on_radicals": {"with s-like spin": {"all_electron_a_in_HSE06_MHz": 127, "VASP's_error_percent": {"HSE06": 2, "r²SCAN": 13, "PBEsol": 5}}, "with pure p spin": {"all_electron_a_in_HSE06_MHz": 26.2, "VASP's_error_percent": {"HSE06": 6, "r²SCAN": 67, "PBEsol": 22}}, "VASP's_error_in_b_in_HSE06_percent": 3}}, "¹¹B": {"I": "3/2", "γ/2π_MHz/T": 13.663, "Q_barn": 0.04059, "natural_abundance_percent": 80.1, "tests_on_radicals": {"with s-like spin": {"all_electron_a_in_HSE06_MHz": 375, "VASP's_error_percent": {"HSE06": 1, "r²SCAN": 2, "PBEsol": 4}}, "with pure p spin": {"all_electron_a_in_HSE06_MHz": -22.0, "VASP's_error_percent": {"HSE06": 99, "r²SCAN": -81, "PBEsol": 5}}, "VASP's_error_in_b_in_HSE06_percent": 2}}}, "about_the_shells": "No symmetry was imposed on the runs. The approximate point group has those of the crystal's operations that keep the nearby atoms within 0.07 Å (0.2 Å in a flexible network, if its bonds match), and the main spins and their couplings within 15%, in HSE06 or on a mesh if one was run. Spins and tensors are averaged over it, since the supercell and its k-point often have less symmetry than the defect. Where they split like nuclei by more than that, the group found is too low. A shell is the nuclei of one element that lie about as far from the defect's middle and whose principal values match within about 5% of the largest, by symmetry or by chance. Its values are their mean, and its place, neighbours and axis are those of one of them. Only the defect's own atoms, those with the most spin and the most strongly coupled are given, and none that lies nearly as close to the defect's image in the next cell. The values are for one frozen structure, whose spin can be gathered on fewer atoms than ESR finds. A real centre that hops or tunnels between like distortions shows their average, and one on another of the host's sites may differ.", "approximate_point_group": "Cs", "shells": [{"nucleus": "⁵⁹Co", "count": 1, "role": "the defect's own and the one with the most spin in HSE06", "place_Å": "0.00 0.00 0.00", "neighbours": "4 N at 1.77 to 1.79 Å", "spin_on_each_atom": {"HSE06": 1.638, "DD-PBE0": 1.611, "r²SCAN": 1.529, "PBEsol": 1.363}, "spin_in_its_sphere_in_HSE06": {"s": 0.005, "p": 0.125, "d": 1.482}, "isotropic_a_MHz": {"HSE06": -90.2, "DD-PBE0": -90.8, "r²SCAN": -72.6, "PBEsol": -65.2}, "core's_part_of_a_in_HSE06_MHz": -185, "axial_b_MHz": {"HSE06": 55.5, "DD-PBE0": 54.7, "r²SCAN": 47.2, "PBEsol": 42.0}, "principal_values_in_HSE06_MHz": [-167, -124, 20.9], "axis_of_b_in_HSE06": "0.92 0.28 -0.28", "quadrupole_coupling_eQVzz/h_MHz": {"HSE06": -53.3, "DD-PBE0": -51.4, "r²SCAN": -41.1, "PBEsol": -30.6}, "η_in_HSE06": 0.96}, {"nucleus": "¹⁴N", "count": 1, "place_Å": "-1.01 -1.04 1.04", "from_the_nearest_atom_with_the_most_spin_Å": 1.79, "neighbours": "3 B at 1.51 to 1.53 Å and 1 Co at 1.79 Å", "spin_on_each_atom": {"HSE06": 0.098, "DD-PBE0": 0.101, "r²SCAN": 0.11, "PBEsol": 0.121}, "spin_in_its_sphere_in_HSE06": {"s": 0.004, "p": 0.064}, "isotropic_a_MHz": {"HSE06": 4.62, "DD-PBE0": 4.47, "r²SCAN": 5.18, "PBEsol": 2.53}, "core's_part_of_a_in_HSE06_MHz": -2.75, "axial_b_MHz": {"HSE06": 3.02, "DD-PBE0": 3.06, "r²SCAN": 3.3, "PBEsol": 3.32}, "principal_values_in_HSE06_MHz": [10.7, 2.52, 0.69], "axis_of_b_in_HSE06": "0.41 0.65 -0.65", "quadrupole_coupling_eQVzz/h_MHz": {"HSE06": -1.31, "DD-PBE0": -1.27, "r²SCAN": -1.15, "PBEsol": -0.84}, "η_in_HSE06": 0.18}, {"nucleus": "¹⁴N", "count": 2, "place_Å": "0.99 -1.03 -1.06", "from_the_nearest_atom_with_the_most_spin_Å": 1.78, "neighbours": "3 B at 1.51 to 1.55 Å and 1 Co at 1.78 Å", "spin_on_each_atom": {"HSE06": 0.06, "DD-PBE0": 0.064, "r²SCAN": 0.078, "PBEsol": 0.098}, "spin_in_its_sphere_in_HSE06": {"s": 0.002, "p": 0.035}, "isotropic_a_MHz": {"HSE06": 2.93, "DD-PBE0": 2.92, "r²SCAN": 3.83, "PBEsol": 1.97}, "core's_part_of_a_in_HSE06_MHz": -1.59, "axial_b_MHz": {"HSE06": 2.12, "DD-PBE0": 2.19, "r²SCAN": 2.52, "PBEsol": 2.72}, "principal_values_in_HSE06_MHz": [7.16, 1.9, -0.28], "axis_of_b_in_HSE06": "-0.25 0.62 0.74", "quadrupole_coupling_eQVzz/h_MHz": {"HSE06": -0.95, "DD-PBE0": -0.93, "r²SCAN": -0.87, "PBEsol": -0.67}, "η_in_HSE06": 0.4}, {"nucleus": "¹¹B", "count": 2, "place_Å": "-1.82 0.02 -1.85", "from_the_nearest_atom_with_the_most_spin_Å": 2.59, "neighbours": "4 N at 1.55 to 1.58 Å", "spin_on_each_atom": {"HSE06": 0.004, "DD-PBE0": 0.004, "r²SCAN": 0.004, "PBEsol": 0.006}, "spin_in_its_sphere_in_HSE06": {"s": 0.001, "p": 0.001}, "isotropic_a_MHz": {"HSE06": 1.97, "DD-PBE0": 1.89, "r²SCAN": 1.67, "PBEsol": 1.4}, "core's_part_of_a_in_HSE06_MHz": -0.05, "axial_b_MHz": {"HSE06": 1.26, "DD-PBE0": 1.25, "r²SCAN": 1.2, "PBEsol": 1.14}, "principal_values_in_HSE06_MHz": [4.5, 0.82, 0.59], "axis_of_b_in_HSE06": "0.72 0.02 0.70", "quadrupole_coupling_eQVzz/h_MHz": {"HSE06": -0.2, "DD-PBE0": -0.2, "r²SCAN": -0.21, "PBEsol": -0.19}}, {"nucleus": "¹¹B", "count": 2, "place_Å": "1.82 1.85 0.01", "from_the_nearest_atom_with_the_most_spin_Å": 2.6, "neighbours": "4 N at 1.53 to 1.58 Å", "spin_on_each_atom": {"HSE06": 0.006, "DD-PBE0": 0.006, "r²SCAN": 0.006, "PBEsol": 0.008}, "spin_in_its_sphere_in_HSE06": {"s": 0.001, "p": 0.001}, "isotropic_a_MHz": {"HSE06": 1.61, "DD-PBE0": 1.59, "r²SCAN": 1.25, "PBEsol": 1.44}, "core's_part_of_a_in_HSE06_MHz": 0.02, "axial_b_MHz": {"HSE06": 1.31, "DD-PBE0": 1.3, "r²SCAN": 1.24, "PBEsol": 1.18}, "principal_values_in_HSE06_MHz": [4.22, 0.53, 0.08], "axis_of_b_in_HSE06": "0.71 0.70 -0.09", "quadrupole_coupling_eQVzz/h_MHz": {"HSE06": 0.22, "DD-PBE0": 0.22, "r²SCAN": 0.22, "PBEsol": 0.2}, "η_in_HSE06": 0.99}, {"nucleus": "¹¹B", "count": 1, "place_Å": "-0.01 1.86 -1.86", "from_the_nearest_atom_with_the_most_spin_Å": 2.63, "neighbours": "4 N at 1.51 to 1.57 Å", "spin_on_each_atom": {"HSE06": 0.008, "DD-PBE0": 0.008, "r²SCAN": 0.008, "PBEsol": 0.01}, "spin_in_its_sphere_in_HSE06": {"s": 0.001, "p": 0.001}, "isotropic_a_MHz": {"HSE06": 1.31, "DD-PBE0": 1.2, "r²SCAN": 0.54, "PBEsol": 0.73}, "core's_part_of_a_in_HSE06_MHz": 0.01, "axial_b_MHz": {"HSE06": 1.11, "DD-PBE0": 1.1, "r²SCAN": 1.05, "PBEsol": 1.03}, "principal_values_in_HSE06_MHz": [3.53, 0.39, 0.01], "axis_of_b_in_HSE06": "-0.07 -0.71 0.71", "quadrupole_coupling_eQVzz/h_MHz": {"HSE06": 0.24, "DD-PBE0": 0.24, "r²SCAN": 0.25, "PBEsol": 0.23}, "η_in_HSE06": 0.77}, {"nucleus": "¹⁴N", "count": 1, "place_Å": "-0.98 1.04 -1.04", "from_the_nearest_atom_with_the_most_spin_Å": 1.77, "neighbours": "3 B at 1.51 to 1.55 Å and 1 Co at 1.77 Å", "spin_on_each_atom": {"HSE06": 0.011, "DD-PBE0": 0.018, "r²SCAN": 0.043, "PBEsol": 0.073}, "spin_in_its_sphere_in_HSE06": {"p": -0.002}, "isotropic_a_MHz": {"HSE06": 0.72, "DD-PBE0": 0.93, "r²SCAN": 2.25, "PBEsol": 1.36}, "core's_part_of_a_in_HSE06_MHz": -0.13, "axial_b_MHz": {"HSE06": -1.43, "DD-PBE0": -1.4, "r²SCAN": -1.47, "PBEsol": -1.52}, "principal_values_in_HSE06_MHz": [3.27, -2.14, 1.04], "axis_of_b_in_HSE06": "0.99 -0.07 0.07", "quadrupole_coupling_eQVzz/h_MHz": {"HSE06": -0.64, "DD-PBE0": -0.64, "r²SCAN": -0.64, "PBEsol": -0.56}, "η_in_HSE06": 0.98}, {"nucleus": "¹¹B", "count": 2, "place_Å": "1.81 -1.83 -0.03", "from_the_nearest_atom_with_the_most_spin_Å": 2.58, "neighbours": "4 N at 1.55 to 1.58 Å", "spin_on_each_atom": {"HSE06": 0.002, "DD-PBE0": 0.002, "r²SCAN": 0.003, "PBEsol": 0.005}, "isotropic_a_MHz": {"HSE06": 0.62, "DD-PBE0": 0.62, "r²SCAN": 0.52, "PBEsol": 0.69}, "core's_part_of_a_in_HSE06_MHz": 0.09, "axial_b_MHz": {"HSE06": 1.29, "DD-PBE0": 1.28, "r²SCAN": 1.23, "PBEsol": 1.16}, "principal_values_in_HSE06_MHz": [3.2, -0.79, -0.55], "axis_of_b_in_HSE06": "0.73 -0.69 0.03", "quadrupole_coupling_eQVzz/h_MHz": {"HSE06": -0.21, "DD-PBE0": -0.21, "r²SCAN": -0.22, "PBEsol": -0.21}, "η_in_HSE06": 0.75}], "agreement_between_methods": {"about": "Each is against HSE06. The overlap is 1 − Σ|s − s′|/Σ(|s| + |s′|) over all atoms, and is 1 where their spins are the same. The counts and the mean are over the shells above that have a principal value of 5 MHz or more in HSE06, and the mean is of the changes' sizes, in the principal value whose axis lies nearest to that of HSE06's largest. DD-PBE0 has nearly HSE06's share of exact exchange in this host, so their agreement is little test.", "DD-PBE0": {"overlap_of_the_atoms'_spins": 0.99, "shells_with_the_same_sign_of_a": "3 of 3", "same_strongest_shell": true, "mean_change_in_the_largest_principal_value_percent": 1}, "r²SCAN": {"overlap_of_the_atoms'_spins": 0.94, "shells_with_the_same_sign_of_a": "3 of 3", "same_strongest_shell": true, "mean_change_in_the_largest_principal_value_percent": 18}, "PBEsol": {"overlap_of_the_atoms'_spins": 0.86, "shells_with_the_same_sign_of_a": "3 of 3", "same_strongest_shell": true, "mean_change_in_the_largest_principal_value_percent": 16}}, "host_crystal": {"space_group": "F-43m", "primitive_cell_Å": ["1.8049 -1.8049 0.0000", "-1.8049 0.0000 -1.8049", "1.8049 1.8049 0.0000"], "supercell_matrix": [[-3, 0, 3], [-3, 0, -3], [-3, -6, -3]], "nearest_image_Å": 10.8}, "run_times": ["a rough start in PBEsol or PBEsol+U, an HSE06 relaxation, and the couplings in HSE06 and then in the three other methods, in VASP (216 atoms): 3,408 s on 16 vCPUs (Intel Xeon).", "a rough start in PBEsol or PBEsol+U and an HSE06 relaxation of the other state, in VASP (216 atoms): 5,756 s on 16 vCPUs (Intel Xeon)."]}